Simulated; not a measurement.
{"formula": "NaAgBr4", "space_group": "P2_1/c", "property": "spin–orbit splittings at the band edges", "method": {"name": "r²SCAN with spin–orbit coupling", "program": "dft", "known_error": "In our tests on 11 semiconductors with no atom heavier than tellurium, r²SCAN's split-off energies were typically 5% under the measured ones (in Carrier and Wei, arXiv:cond-mat/0403409), while its gaps are usually too narrow, and its spin splittings have had only one test against measurement (Sakano et al., arXiv:1205.3005)."}, "notes": ["The bands, and so the gap, were made self-consistent with spin–orbit coupling, with no atom moved.", "The crystal has an inversion, which with time reversal keeps every level twofold, so no band's spins are split.", "Coordinates of k are in the reciprocal axes of the conventional cell."], "caution": "The crystal's structure or ground state is in some doubt; see the notes after the results.", "values": {"r²SCAN_gap_without_the_coupling_eV": 0.56, "r²SCAN_gap_with_the_coupling_eV": 0.52, "valence_top_at": "zone-boundary point k = (0.5, 0, −1)", "conduction_bottom_at": "zone-boundary point k = (0.5, 0, −1)", "valence_spin_splitting_meV": 0, "valence_spin_splitting_coefficient_α_eV_Å": 0, "conduction_spin_splitting_meV": 0, "conduction_spin_splitting_coefficient_α_eV_Å": 0}, "structure": {"cell": {"a": 6.949, "b": 4.197, "c": 13.723, "beta": 122.75}, "sites": [["Na", "2a", 0, 0, 0], ["Ag", "2d", 0.5, 0, 0.5], ["Br", "4e", 0.0768, -0.0047, 0.378], ["Br", "4e", 0.4948, 0.6461, 0.6447]], "relaxed_in": "r²SCAN+rVV10", "starting_structure": "a calculated one from the Alexandria database"}, "ground_state": {"method": "r²SCAN+rVV10", "program": "dft", "energy_above_hull_meV_per_atom": 42, "magnetic_order": "none"}, "notes_on_the_results": {"notes": ["Without the coupling, neither edge is a threefold level that lies clear of the other bands, so no split-off energy is given.", "The remaining notes are on the crystal's structure and ground state.", "At its size, the gap in r²SCAN+rVV10 is typically 20 to 40% too narrow, by our tests, and can be under half the real one."]}, "run_times": {"this_property": ["r²SCAN single point, 2 runs (12 atoms): 7 s (30 k-points) and 27 s (126 k-points) on 4 vCPUs (Intel Xeon).", "r²SCAN single point with band energies (12 atoms, 72 k-points, bands at 129 k-points): 12 s on 16 vCPUs (Intel Xeon).", "r²SCAN single point with band energies (12 atoms, 72 k-points, bands at 22 k-points): 20 s on 4 vCPUs (Intel Xeon).", "r²SCAN+SOC single point with band energies (12 atoms, 48 k-points, with a search for the band edges over many further k-points): 21 s on 16 vCPUs (Intel Xeon).", "Together these used 12 vCPU-minutes."]}}